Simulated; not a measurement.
{"material": "amorphous SiO₂/largely crystalline HfO₂ with an oxide layer of 50% Ba and 50% Pa", "family": "dipole layers between amorphous silica and largely crystalline hafnia", "design": {"dopant": "Ba", "codopant": "Pa", "share": 50}, "added_cations_1e14_per_cm2": {"Ba": 3.63, "Pa": 3.63}, "method": "Learned potentials made this structure. NEP89 quenched the two films, and PET-MAD relaxed them, and then, with every mass set to 25 u, melted the middle of the stack at 5000 K, held it at 3200 K for 4.5 ps, cooled it to 1400 K in 9 ps and then to 100 K, and relaxed it. r²SCAN at 500 eV (PAW, Γ point, dipole correction) then relaxed it for up to 12 steps, towards 0.12 eV/Å. Atoms tagged 0 stayed where the potentials put them, and those tagged 2 moved as one body. The undoped stacks' and crystalline oxides' values were calculated beforehand in the DFT code, with the same PAW files. A threshold shift is the vacuum step of a blank, which is the same stack with a layer of HfO₂, less this stack's.", "check_against_measurements": "This method missed its check: for six elements, differences between mean shifts were 0.32 V off, where 0.25 was allowed and predicting no change gives 0.44. That supports a large change's direction, and not its size. The other quantities are unchecked. No measured shift was compared for Ba. No measured shift was compared for Pa.", "limits": "There is no silicon channel, gate metal or fixed charge, and the layer was put at the interface by hand. The potentials have no explicit long-range electrostatics. PET-MAD's energies favour large dipoles more than r²SCAN's do, so it probably exaggerates differences between layers. The slab's free faces can set its gap. The melt's height is fixed by an assumed volume for each oxide, which the added thickness mostly repeats.", "note": "This is one small glass. Its step scatters from glass to glass by 0.6 to 1.2 V, depending on the layer, so only the mean of many is a prediction. A state's shares are as the DFT code divides it among the atoms, and another division would give other shares.", "zero_of_the_shifts": "The blank only adds HfO₂ to HfO₂, which should shift nothing, yet its vacuum step lies 0.26 ± 0.05 V from that of the stack with no layer, for an unknown cause. So the zero of these shifts is unsure by about that much, and those from the blank were mostly more negative than the measured ones.", "threshold_shift_of_all_cells_V": {"mean": -0.665, "standard_error": 0.073, "cells": 128, "mean_from_the_stack_with_no_layer": -0.401}, "r2SCAN": {"vacuum_step_hafnia_less_silica_eV": -0.475, "slab_gap_eV": 2.994, "highest_filled_state_shares": {"O": 0.95, "Si": 0.0, "Hf": 0.04, "Ba": 0.0, "Pa": 0.01}, "lowest_empty_state_shares": {"O": 0.1, "Si": 0.0, "Hf": 0.0, "Ba": 0.01, "Pa": 0.89}, "threshold_shift_V": -1.045, "largest_force_left_eV_per_angstrom": 0.053, "dopants": {"Ba": {"effective_coordination_number": 4.76, "oxygen_bond_angstrom": 2.677, "share_of_its_oxygens_on_Si": 0.26, "share_of_its_oxygens_on_Hf": 0.68}, "Pa": {"effective_coordination_number": 6.05, "oxygen_bond_angstrom": 2.196, "share_of_its_oxygens_on_Si": 0.17, "share_of_its_oxygens_on_Hf": 0.79}}, "Si_O_Si_bridges": 45, "oxygens_on_one_Si": 6, "O_O_bonds": 0}, "structure_from_the_learned_potentials": {"cell_angstrom": [10.5, 10.5, 30.0], "elements": "O Si O Si O O O Si O O Si Si O O Si Si O Si O Si O O O O O O Si O O Si Si O Si O O O O O O O O O Si O Si Si Si Si O O O O O O O O Si Si O O O O Si Si O O Si O O O O Si O O Hf O Hf O O O O O O O Hf Hf O Hf O O O O O O O O O O O Hf O Hf O O O Hf Hf O Hf O Hf O O O O Hf O O O O O Hf Hf Hf O Hf O Hf O O O O O Hf Hf O Hf Hf Hf O Hf O Hf O O Ba Pa O O O O Ba Pa O Ba Pa O O O O Pa O O Ba O O", "tags": "1001101011100111000101100011100111001000000110010111100010001011001111101211211111111112221221112222222121112221222121212221111122212112222111221111111111111111111111", "positions_angstrom": [[6.225, 1.871, 12.088], [8.084, 5.656, 6.73], [2.458, 1.23, 7.926], [2.876, 0.606, 12.973], [4.119, 6.199, 10.07], [4.621, 7.228, 5.635], [2.553, 3.203, 9.931], [8.967, 0.831, 7.314], [3.881, 7.426, 12.45], [5.474, 8.493, 10.723], [2.946, 3.436, 11.504], [7.81, 8.662, 6.931], [7.625, 8.585, 8.564], [8.306, 6.368, 10.817], [3.196, 6.404, 11.373], [6.601, 9.177, 9.752], [8.011, 5.58, 8.358], [2.859, 3.557, 5.897], [8.404, 7.239, 6.403], [7.902, 5.417, 12.085], [5.014, 1.647, 7.372], [7.329, 5.886, 13.48], [3.229, 2.12, 12.48], [6.356, 9.006, 6.299], [0.539, 3.223, 8.094], [4.599, 8.04, 8.098], [5.948, 3.111, 11.076], [9.682, 4.271, 10.093], [5.709, 9.372, 13.295], [5.016, 5.669, 6.049], [3.93, 6.607, 8.524], [7.681, 9.644, 10.878], [1.237, 7.378, 9.345], [2.612, 5.035, 12.053], [9.648, 1.973, 6.365], [4.716, 5.544, 7.626], [1.227, 1.024, 10.286], [10.43, 6.488, 9.082], [6.643, 5.344, 5.965], [5.637, 10.237, 8.888], [2.336, 6.854, 8.282], [2.965, 3.714, 7.508], [6.07, 1.26, 8.519], [7.107, 4.196, 11.364], [4.718, 8.879, 12.136], [10.417, 3.417, 6.575], [4.815, 8.59, 6.569], [0.442, 1.327, 11.722], [9.85, 0.458, 8.608], [10.11, 10.158, 11.208], [9.352, 8.064, 12.61], [1.502, 10.306, 16.818], [1.803, 7.154, 10.87], [3.967, 4.629, 5.302], [7.546, 1.38, 7.872], [0.984, 8.976, 9.174], [8.812, 9.437, 12.053], [3.644, 0.997, 6.784], [3.87, 9.921, 6.354], [9.304, 4.615, 6.345], [4.56, 3.814, 11.326], [1.226, 3.705, 5.593], [9.09, 5.698, 9.555], [9.978, 3.595, 11.524], [8.76, 9.914, 6.526], [3.258, 1.998, 5.537], [0.307, 10.324, 9.692], [3.347, 0.181, 14.437], [6.035, 2.406, 9.634], [1.01, 3.065, 11.886], [9.444, 2.052, 11.627], [2.073, 2.758, 8.46], [8.074, 3.106, 16.985], [3.192, 9.014, 22.876], [4.973, 9.016, 19.1], [9.991, 10.182, 18.79], [1.44, 7.899, 23.162], [1.397, 7.657, 21.067], [6.832, 0.658, 15.84], [1.386, 2.233, 21.102], [6.454, 2.265, 18.909], [6.722, 10.151, 18.893], [5.038, 2.38, 21.096], [8.643, 8.5, 17.095], [3.124, 1.126, 20.503], [3.12, 6.557, 20.608], [8.752, 5.068, 20.782], [10.19, 10.486, 24.265], [8.439, 4.084, 24.691], [4.938, 4.083, 24.698], [0.999, 7.62, 16.915], [8.442, 1.278, 24.64], [1.442, 9.338, 24.689], [4.978, 7.739, 20.984], [9.97, 5.184, 18.385], [8.31, 7.651, 20.984], [10.189, 9.014, 22.876], [8.438, 9.336, 24.691], [4.939, 6.526, 24.641], [3.191, 5.234, 24.267], [10.187, 1.236, 22.68], [3.192, 10.483, 24.268], [1.437, 6.528, 24.634], [4.888, 10.399, 20.656], [1.436, 1.279, 24.637], [10.242, 1.044, 20.51], [3.471, 10.464, 16.456], [8.397, 2.353, 20.946], [6.69, 10.484, 24.267], [3.192, 3.764, 22.876], [8.438, 2.648, 23.165], [10.181, 2.331, 18.886], [6.686, 3.765, 22.877], [3.192, 1.237, 22.685], [4.94, 9.335, 24.694], [4.98, 3.679, 19.496], [6.684, 6.488, 22.685], [3.228, 7.725, 18.972], [6.687, 9.015, 22.875], [1.467, 10.325, 20.38], [10.189, 6.486, 22.681], [8.438, 7.899, 23.165], [6.688, 5.233, 24.269], [10.382, 6.21, 20.532], [4.698, 5.27, 20.632], [9.68, 6.759, 17.1], [10.186, 5.491, 15.458], [8.325, 8.911, 19.266], [1.442, 4.086, 24.691], [3.191, 6.487, 22.683], [4.943, 1.278, 24.643], [6.26, 3.172, 14.904], [8.441, 6.525, 24.635], [5.904, 2.58, 16.817], [6.648, 6.404, 20.569], [10.191, 3.762, 22.876], [4.94, 7.897, 23.166], [1.441, 2.648, 23.163], [10.191, 5.234, 24.264], [6.765, 4.87, 19.246], [6.671, 0.938, 20.548], [9.379, 4.694, 12.579], [4.939, 2.647, 23.168], [6.688, 1.239, 22.683], [8.449, 10.355, 20.762], [0.739, 7.014, 13.669], [6.806, 1.166, 13.901], [4.865, 4.082, 17.529], [3.361, 10.384, 18.664], [6.616, 7.627, 18.978], [1.213, 0.61, 12.96], [1.77, 3.938, 17.8], [8.266, 4.362, 15.109], [4.746, 9.03, 16.967], [9.529, 0.617, 16.41], [8.522, 3.681, 19.111], [7.807, 5.915, 16.365], [8.726, 2.48, 14.38], [4.17, 1.732, 16.569], [10.036, 7.583, 19.094], [1.378, 9.006, 18.599], [8.457, 10.372, 13.333], [3.272, 2.641, 19.231], [6.593, 8.055, 15.465], [3.522, 10.001, 11.935], [1.643, 5.301, 20.053]]}, "structure_after_r2SCAN": {"cell_angstrom": [10.5, 10.5, 30.0], "elements": "O Si O Si O O O Si O O Si Si O O Si Si O Si O Si O O O O O O Si O O Si Si O Si O O O O O O O O O Si O Si Si Si Si O O O O O O O O Si Si O O O O Si Si O O Si O O O O Si O O Hf O Hf O O O O O O O Hf Hf O Hf O O O O O O O O O O O Hf O Hf O O O Hf Hf O Hf O Hf O O O O Hf O O O O O Hf Hf Hf O Hf O Hf O O O O O Hf Hf O Hf Hf Hf O Hf O Hf O O Ba Pa O O O O Ba Pa O Ba Pa O O O O Pa O O Ba O O", "tags": "1001101011100111000101100011100111001000000110010111100010001011001111101211211111111112221221112222222121112221222121212221111122212112222111221111111111111111111111", "positions_angstrom": [[6.173, 1.708, 11.936], [8.084, 5.656, 6.73], [2.458, 1.23, 7.926], [2.748, 0.515, 12.936], [4.088, 6.159, 10.068], [4.621, 7.228, 5.635], [2.53, 3.181, 9.942], [8.967, 0.831, 7.314], [3.855, 7.383, 12.434], [5.403, 8.478, 10.672], [2.912, 3.38, 11.525], [7.81, 8.662, 6.931], [7.625, 8.585, 8.564], [8.249, 6.339, 10.793], [3.155, 6.354, 11.37], [6.58, 9.151, 9.749], [8.011, 5.58, 8.358], [2.859, 3.557, 5.897], [8.404, 7.239, 6.403], [7.826, 5.378, 12.036], [5.014, 1.647, 7.372], [7.169, 5.837, 13.396], [3.145, 2.041, 12.494], [6.356, 9.006, 6.299], [0.539, 3.223, 8.094], [4.599, 8.04, 8.098], [5.914, 3.038, 11.052], [9.676, 4.273, 10.086], [5.597, 9.374, 13.218], [5.016, 5.669, 6.049], [3.93, 6.607, 8.524], [7.65, 9.525, 10.91], [1.237, 7.377, 9.349], [2.588, 4.982, 12.062], [9.648, 1.973, 6.365], [4.716, 5.544, 7.626], [1.196, 1.01, 10.294], [10.43, 6.488, 9.082], [6.643, 5.344, 5.965], [5.637, 10.237, 8.888], [2.336, 6.854, 8.282], [2.965, 3.714, 7.508], [6.07, 1.26, 8.519], [7.082, 4.114, 11.34], [4.614, 8.846, 12.064], [10.417, 3.417, 6.575], [4.815, 8.59, 6.569], [0.368, 1.316, 11.699], [9.85, 0.458, 8.608], [10.048, 10.136, 11.18], [9.423, 7.97, 12.558], [1.107, 10.036, 16.713], [1.778, 7.115, 10.868], [3.967, 4.629, 5.302], [7.546, 1.38, 7.872], [0.984, 8.976, 9.174], [8.819, 9.338, 12.055], [3.644, 0.997, 6.784], [3.87, 9.921, 6.354], [9.304, 4.615, 6.345], [4.53, 3.732, 11.38], [1.226, 3.705, 5.593], [9.089, 5.7, 9.552], [9.918, 3.578, 11.512], [8.76, 9.914, 6.526], [3.258, 1.998, 5.537], [0.286, 10.306, 9.696], [3.152, -0.028, 14.377], [5.988, 2.464, 9.562], [0.946, 3.045, 11.892], [9.379, 2.036, 11.573], [2.073, 2.758, 8.46], [7.672, 3.003, 16.852], [2.727, 8.83, 22.745], [4.528, 8.765, 19.049], [9.591, 9.986, 18.7], [0.975, 7.716, 23.03], [0.926, 7.484, 20.905], [6.532, 0.483, 15.716], [0.931, 2.065, 20.965], [6.052, 2.076, 18.761], [6.25, 9.936, 18.802], [4.59, 2.202, 20.938], [8.234, 8.333, 16.989], [2.666, 0.936, 20.388], [2.646, 6.319, 20.498], [8.168, 4.96, 20.675], [9.726, 10.303, 24.133], [7.974, 3.9, 24.559], [4.473, 3.9, 24.567], [0.567, 7.375, 16.757], [7.977, 1.094, 24.508], [0.977, 9.154, 24.557], [4.519, 7.524, 20.858], [9.481, 5.017, 18.389], [7.898, 7.491, 20.856], [9.724, 8.83, 22.744], [7.974, 9.152, 24.559], [4.474, 6.343, 24.51], [2.726, 5.05, 24.135], [9.722, 1.053, 22.548], [2.727, 10.299, 24.136], [0.972, 6.344, 24.502], [4.431, 10.2, 20.56], [0.971, 1.096, 24.506], [9.807, 0.855, 20.389], [3.089, 10.216, 16.402], [7.942, 2.198, 20.825], [6.225, 10.301, 24.135], [2.728, 3.58, 22.744], [7.973, 2.464, 23.033], [9.701, 2.15, 18.757], [6.221, 3.581, 22.746], [2.727, 1.053, 22.553], [4.476, 9.151, 24.562], [4.509, 3.456, 19.299], [6.22, 6.304, 22.553], [2.757, 7.492, 18.867], [6.222, 8.832, 22.743], [1.017, 10.152, 20.303], [9.725, 6.302, 22.549], [7.974, 7.716, 23.033], [6.224, 5.049, 24.137], [9.872, 6.051, 20.427], [4.215, 5.056, 20.418], [9.264, 6.566, 17.032], [9.863, 5.172, 15.497], [7.889, 8.749, 19.16], [0.978, 3.902, 24.559], [2.726, 6.303, 22.552], [4.478, 1.094, 24.512], [5.972, 2.954, 14.725], [7.976, 6.341, 24.503], [5.561, 2.378, 16.651], [6.235, 6.166, 20.441], [9.726, 3.578, 22.744], [4.475, 7.713, 23.034], [0.977, 2.464, 23.032], [9.726, 5.05, 24.132], [6.287, 4.654, 19.094], [6.196, 0.749, 20.43], [9.29, 4.653, 12.578], [4.474, 2.463, 23.036], [6.224, 1.055, 22.552], [7.996, 10.202, 20.631], [0.616, 6.786, 13.856], [6.658, 0.972, 13.776], [4.467, 3.86, 17.319], [2.883, 10.111, 18.59], [6.204, 7.414, 18.87], [1.094, 0.584, 12.947], [1.218, 3.746, 17.727], [7.942, 4.199, 14.991], [4.311, 8.76, 16.901], [9.197, 0.432, 16.321], [8.036, 3.483, 19.036], [7.459, 5.746, 16.239], [8.452, 2.329, 14.274], [3.88, 1.425, 16.559], [9.626, 7.428, 18.958], [0.96, 8.795, 18.543], [8.419, 10.242, 13.341], [2.802, 2.418, 19.067], [6.176, 7.869, 15.457], [3.403, 9.949, 11.855], [1.134, 5.094, 19.988]]}, "run_times": ["melt and quench of 2 cells with the learned potential PET-MAD, 64 runs (166 atoms): 2,533 to 7,048 s each on 4 vCPUs (AMD EPYC, Intel Xeon).", "r²SCAN relaxation, 128 runs (166 atoms): 292 to 1,799 s each on 16 vCPUs (AMD EPYC, Intel Xeon).", "HSE06 single point, 4 runs (166 atoms): 450 to 884 s each on 16 vCPUs (AMD EPYC, Intel Xeon)."]}